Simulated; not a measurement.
{"formula": "Mg3ZnO4", "space_group": "Cmmm", "property": "electric field gradients and quadrupole couplings", "method": {"name": "r²SCAN", "program": "dft", "known_error": "In our tests on 74 crystals, 83 quadrupole couplings of various elements lay typically 10% from the measured ones, and within 25% four times in five, though small ones can be far off."}, "notes": ["The gradients are for atoms at rest. Vzz is the tensor's principal value of largest size. A coupling is the size of eQVzz/h, for the isotope's tabulated quadrupole moment Q (Stone, IAEA, INDC(NDS)-0833, 2021). A site's number counts its element's sites in the structure's order.", "The remaining notes are on the crystal's structure and ground state.", "The gap in r²SCAN is typically 20 to 30% too narrow, by our tests."], "structure": {"cell": {"a": 5.965, "b": 8.44, "c": 2.987}, "sites": [["Mg", "2a", 0, 0, 0], ["Mg", "4f", 0.25, 0.25, 0.5], ["Zn", "2b", 0.5, 0, 0], ["O", "4h", 0.2452, 0, 0.5], ["O", "4i", 0, 0.2473, 0]], "relaxed_in": "r²SCAN", "starting_structure": "a calculated one from the Alexandria database"}, "values": {"sites": {"Mg1": {"Vzz_1e21_V_per_m2": 0.135, "asymmetry": 0.17, "isotope": "25Mg", "quadrupole_coupling_size_MHz": 0.652, "highest_NQR_line_MHz": 0.194}, "Mg2": {"Vzz_1e21_V_per_m2": 0.142, "asymmetry": 0.63, "isotope": "25Mg", "quadrupole_coupling_size_MHz": 0.683, "highest_NQR_line_MHz": 0.192}, "Zn": {"Vzz_1e21_V_per_m2": 0.24, "asymmetry": 0.76, "Vzz_axis": "along c", "isotope": "67Zn", "quadrupole_coupling_size_MHz": 0.722, "highest_NQR_line_MHz": 0.199}, "O1": {"Vzz_1e21_V_per_m2": -1.73, "asymmetry": 0.02, "isotope": "17O", "quadrupole_coupling_size_MHz": 1.07, "highest_NQR_line_MHz": 0.321}, "O2": {"Vzz_1e21_V_per_m2": 1.71, "asymmetry": 0.03, "isotope": "17O", "quadrupole_coupling_size_MHz": 1.06, "highest_NQR_line_MHz": 0.318}}}, "ground_state": {"method": "r²SCAN", "program": "dft", "energy_above_hull_meV_per_atom": 24, "magnetic_order": "none"}, "run_times": {"this_property": ["r²SCAN single point with electric field gradients (8 atoms, 540 k-points): 7 s on 4 vCPUs (AMD EPYC)."]}}